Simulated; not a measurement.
{"material": "amorphous Si₃₀Zr₁₁Te₅₉ oxide", "family": "optical oxide films and glasses", "design": {"base": "Te", "second": "Si", "second_percent": 30, "third": "Zr", "third_percent": 11, "fourth": null, "fourth_percent": 0}, "nominal_atomic_percent": {"O": 66.67, "Si": 10.0, "Te": 19.67, "Zr": 3.67}, "method": "One cell of this glass, which learned potentials quenched from the melt and DFT then relaxed. One cell's values scatter about the glass's. Springs kept the hot anions from pairing. So fast a quench leaves more disorder than a real glass has, and the composition may really crystallise or unmix. VASP then calculated the cells in r²SCAN+rVV10 at one k-point, without spin. A cell counts as relaxed if no force is over 0.15 eV/Å. A learned potential proposes how the ions follow a strain or a field, and directions in which it slides are pinned. That can leave one cell's modulus a fifth too high. The moduli are Voigt's averages, an upper bound. Neighbours are counted within 1.32 times the cation's usual distance to its three nearest anions, and their means are over the cations. The mean bond length averages each kind of bond's median. The formation energy is from the elements' crystals and molecules, whose runs had their own cutoff and k-meshes, with no correction. The electrons' responses are plain r²SCAN's. The spectrum is of independent electrons on a finer mesh, with the empty bands raised by HSE06's shift. Tauc's line is fitted where α is 30,000 to 200,000 per cm, and no gap is given where it ends well below the cells' lowest transitions. The index is at 633 nm, from ε∞ in a finite field, with that spectrum's dispersion.", "check_against_measurements": {"summary": "Against measurements on dense films and bulk glasses of oxides and oxynitrides, this method's mean error, and its root-mean-square error in a change, were: density 1% low and 5% (45 cases); Young's modulus 18% low and 21% (29 cases); index 1% high and 3% (34 cases); dielectric constant κ 3% low and 37% (76 cases); Tauc gap 13% low and 23% (31 cases, and 1 with no value). Over amorphous materials of all sorts, they were 1% high and 2% for 50 bond lengths, and 1% high and 13% for 53 coordination numbers. No formation energy or thermal conductivity was compared.", "properties": {"density": {"bar": "met", "least_change_taken_as_resolved": "12%"}, "Young's modulus": {"bar": "missed, with an error in a change of 21% (23% among films), against a bar of 11% and 64% for predicting no change", "least_change_taken_as_resolved": "26%"}, "refractive index": {"bar": "missed, with an error in a change of 4.1% among films, against a bar of 3.5% and 19% for predicting no change", "least_change_taken_as_resolved": "7%"}, "dielectric constant κ": {"bar": "missed, with an error in a change of 37% (45% among films), against a bar of 15% and 90% for predicting no change", "least_change_taken_as_resolved": "57%"}, "Tauc gap": {"bar": "missed, with an error in a change of 23%, against a bar of 9% and 39% for predicting no change", "least_change_taken_as_resolved": "26%"}, "mean bond length": {"bar": "missed, with an error in a change of 2.7% among films, against a bar of 2% and 22% for predicting no change", "least_change_taken_as_resolved": "4%"}, "mean coordination number": {"bar": "missed, with an error in a change of 13% (15% among films), against a bar of 10% and 69% for predicting no change", "least_change_taken_as_resolved": "17%"}}}, "atoms_in_the_cell": {"O": 68, "Si": 10, "Te": 20, "Zr": 4}, "density_g_per_cm3": 4.686, "youngs_modulus_gpa": 55.575, "mean_coordination": 4.382, "mean_bond_length_angstrom": 1.919, "formation_energy_ev_per_atom": -1.922, "static_dielectric_constant": 15.194, "refractive_index": 1.991, "tauc_gap_ev": 3.821, "bulk_modulus_gpa": 36.569, "shear_modulus_gpa": 22.289, "electronic_dielectric_constant": 3.784, "hse06_gap_between_levels_at_gamma_ev": 3.647, "failures": [], "structure_from_the_learned_potential": {"cubic_cell_side_angstrom": 11.395, "positions_angstrom": {"O": [[7.69, 2.001, 11.065], [10.008, 2.965, 9.504], [10.615, 1.116, 0.327], [6.16, 5.06, 7.968], [0.743, 6.105, 4.061], [3.546, 4.721, 8.708], [8.59, 7.335, 0.019], [6.656, 3.519, 1.729], [7.295, 1.531, 3.43], [7.76, 5.197, 5.486], [3.765, 9.475, 2.354], [10.426, 7.867, 9.57], [4.616, 4.384, 5.648], [0.045, 2.411, 7.234], [2.392, 1.196, 8.936], [3.958, 6.662, 10.636], [5.969, 5.754, 3.581], [1.421, 0.457, 6.524], [4.875, 9.346, 9.512], [8.79, 2.706, 6.866], [9.23, 0.378, 9.164], [1.513, 5.227, 10.564], [6.423, 5.739, 0.828], [6.248, 8.448, 1.132], [4.429, 7.584, 4.919], [9.456, 1.233, 4.757], [2.536, 5.902, 5.885], [3.238, 5.074, 3.557], [0.33, 4.038, 1.495], [9.865, 5.421, 3.036], [4.065, 0.119, 10.68], [10.49, 4.062, 5.128], [9.24, 4.608, 0.669], [3.705, 1.263, 6.259], [8.365, 6.624, 7.56], [9.344, 8.993, 2.774], [2.143, 3.236, 5.263], [4.887, 2.668, 8.122], [10.016, 6.637, 5.457], [4.094, 7.326, 8.021], [6.499, 7.315, 9.266], [7.647, 0.013, 6.754], [8.277, 11.246, 1.184], [5.899, 1.02, 1.299], [9.169, 10.201, 5.154], [6.633, 11.026, 10.531], [5.305, 0.176, 8.273], [4.832, 2.783, 3.129], [0.798, 8.594, 2.512], [6.067, 8.848, 7.195], [5.312, 10.988, 5.67], [9.692, 2.869, 2.72], [1.984, 8.771, 5.88], [3.241, 4.166, 0.988], [1.345, 10.69, 0.82], [3.969, 6.816, 1.85], [8.094, 5.189, 9.702], [1.682, 1.833, 0.004], [10.879, 11.004, 3.13], [2.915, 0.878, 2.123], [5.617, 3.944, 10.268], [11.137, 6.801, 0.732], [7.634, 7.765, 5.236], [2.701, 10.832, 4.394], [6.97, 10.196, 3.694], [9.562, 9.607, 7.564], [1.986, 8.21, 0.06], [11.133, 10.327, 9.923]], "Si": [[7.184, 0.616, 0.306], [5.085, 4.124, 8.765], [7.28, 6.058, 8.628], [6.153, 2.161, 2.477], [3.079, 4.541, 5.064], [10.161, 4.23, 1.948], [5.252, 10.893, 9.727], [5.381, 8.198, 8.463], [8.47, 6.575, 5.928], [10.716, 5.566, 4.437]], "Te": [[9.53, 0.079, 6.604], [2.528, 7.326, 4.546], [0.375, 8.945, 0.648], [5.591, 1.269, 6.737], [4.16, 8.252, 0.694], [10.123, 3.686, 7.747], [0.907, 0.95, 1.608], [1.751, 5.363, 1.058], [2.91, 10.517, 6.263], [10.065, 6.282, 10.657], [9.415, 9.614, 9.451], [3.304, 1.872, 10.422], [10.9, 1.065, 9.848], [8.834, 3.031, 4.548], [2.094, 2.274, 7.045], [5.697, 6.064, 5.417], [4.104, 11.174, 3.071], [10.878, 9.214, 3.817], [2.767, 6.41, 9.222], [7.472, 7.123, 1.62]], "Zr": [[4.834, 4.752, 2.184], [7.015, 9.693, 5.614], [7.382, 3.94, 11.239], [8.579, 11.176, 3.151]]}}, "structure_relaxed_by_dft": {"cubic_cell_side_angstrom": 11.494, "positions_angstrom": {"O": [[7.808, 2.058, 11.218], [10.126, 2.957, 9.532], [10.736, 1.119, 0.275], [6.231, 5.096, 8.038], [0.774, 6.124, 4.244], [3.635, 4.779, 8.822], [8.642, 7.395, 0.052], [6.685, 3.571, 1.726], [7.381, 1.577, 3.399], [7.733, 5.272, 5.499], [3.806, 9.589, 2.344], [10.398, 7.953, 9.636], [4.685, 4.423, 5.65], [0.065, 2.456, 7.247], [2.408, 1.184, 9.016], [4.003, 6.738, 10.746], [5.987, 5.804, 3.607], [1.466, 0.509, 6.507], [5.012, 9.443, 9.621], [8.893, 2.671, 6.914], [9.32, 0.4, 9.233], [1.563, 5.276, 10.661], [6.477, 5.793, 0.835], [6.282, 8.494, 1.085], [4.471, 7.658, 4.902], [9.512, 1.241, 4.759], [2.657, 5.974, 5.939], [3.269, 5.061, 3.565], [0.322, 4.075, 1.46], [10.029, 5.496, 3.041], [4.108, 0.107, 10.758], [10.538, 4.065, 5.132], [9.311, 4.683, 0.686], [3.752, 1.265, 6.328], [8.421, 6.629, 7.601], [9.372, 9.074, 2.823], [2.187, 3.295, 5.349], [4.933, 2.713, 8.131], [10.049, 6.634, 5.491], [4.151, 7.417, 8.16], [6.58, 7.366, 9.333], [7.706, 11.494, 6.808], [8.33, 11.359, 1.211], [5.955, 1.063, 1.288], [9.234, 10.294, 5.212], [6.707, 11.205, 10.621], [5.357, 0.219, 8.378], [4.878, 2.804, 3.132], [0.721, 8.654, 2.539], [6.131, 8.921, 7.277], [5.302, 11.029, 5.807], [9.763, 2.937, 2.727], [2.13, 8.83, 6.047], [3.261, 4.202, 0.994], [1.316, 10.766, 0.854], [4.006, 6.888, 1.862], [8.159, 5.251, 9.8], [1.757, 1.786, 0.034], [10.916, 11.071, 3.142], [2.848, 0.849, 2.24], [5.718, 3.928, 10.325], [11.235, 6.894, 0.685], [7.707, 7.86, 5.302], [2.797, 10.806, 4.476], [7.001, 10.336, 3.779], [9.611, 9.726, 7.651], [2.007, 8.287, 0.11], [11.188, 10.417, 9.985]], "Si": [[7.261, 0.665, 0.323], [5.162, 4.143, 8.83], [7.349, 6.097, 8.697], [6.207, 2.198, 2.471], [3.127, 4.594, 5.095], [10.261, 4.297, 1.95], [5.328, 11.005, 9.826], [5.462, 8.279, 8.563], [8.506, 6.623, 5.964], [10.817, 5.592, 4.488]], "Te": [[9.578, 0.068, 6.661], [2.569, 7.451, 4.675], [0.385, 9.001, 0.675], [5.621, 1.269, 6.817], [4.174, 8.31, 0.708], [10.206, 3.675, 7.782], [0.889, 0.943, 1.576], [1.769, 5.374, 1.043], [3.008, 10.653, 6.356], [10.112, 6.38, 10.753], [9.468, 9.724, 9.54], [3.325, 1.839, 10.477], [10.998, 1.044, 9.895], [8.913, 3.027, 4.53], [2.086, 2.289, 7.072], [5.738, 6.096, 5.442], [4.098, 11.264, 3.101], [10.911, 9.301, 3.842], [2.852, 6.455, 9.316], [7.492, 7.186, 1.618]], "Zr": [[4.853, 4.784, 2.218], [7.064, 9.762, 5.685], [7.455, 3.998, 11.349], [8.624, 11.269, 3.183]]}}, "run_times": ["melt and quench on the learned potential PET-MAD-S 1.6 (with VASP's single points, to correct its pressure), 6 runs (99 to 102 atoms): 6,753 to 12,960 s each on 4 vCPUs (AMD EPYC).", "r²SCAN+rVV10 relaxation in VASP, 6 runs (99 to 102 atoms): 367 to 1,120 s each on 16 vCPUs (AMD EPYC, Intel Xeon).", "r²SCAN response to a field in VASP, 4 runs (99 to 102 atoms): 784 to 1,377 s each on 16 vCPUs (AMD EPYC, Intel Xeon).", "r²SCAN+rVV10 force constants in VASP, 4 runs (99 to 102 atoms): 440 to 617 s each on 16 vCPUs (AMD EPYC, Intel Xeon).", "r²SCAN+rVV10 elastic constants in VASP, 5 runs (99 to 102 atoms): 625 to 953 s each on 16 vCPUs (AMD EPYC, Intel Xeon).", "HSE06 levels in VASP, 4 runs (99 to 102 atoms): 185 to 220 s each on 16 vCPUs (AMD EPYC, Intel Xeon).", "r²SCAN optical spectrum in VASP, 4 runs (99 to 102 atoms): 656 to 799 s each on 16 vCPUs (AMD EPYC, Intel Xeon).", "r²SCAN response to a field in VASP (again, by damped steps, as the Born charges had missed their sum rule) (102 atoms): 3,113 s on 16 vCPUs (AMD EPYC).", "r²SCAN+rVV10 elastic constants in VASP, with no result: 1,419 s on 16 vCPUs (AMD EPYC)."]}